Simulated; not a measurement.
{"formula": "NaLi3U2Se6", "space_group": "C2/m", "property": "electric field gradients and quadrupole couplings", "method": {"name": "r²SCAN", "program": "dft", "known_error": "In our tests on 74 crystals, none a known magnet or with a U, 83 quadrupole couplings lay typically 10% from the measured ones, but small ones can be far off, and in four salts with nearly degenerate d orbitals Fe's Mössbauer splittings were mostly 1.6 to 3 times too large."}, "notes": ["The gradients are for atoms at rest. Vzz is the tensor's principal value of largest size. A coupling is the size of eQVzz/h, for the isotope's tabulated quadrupole moment Q (Stone, IAEA, INDC(NDS)-0833, 2021). A site's number counts its element's sites in the structure's order.", "Spin–orbit coupling is left out, which can move the gradients at and beside U. In our tests it moved some heavy elements' by next to nothing, and Bi's in Bi₂Se₃ by over half.", "The gradients are those of the magnetic state, whose order, uneven filling of the orbitals or slight distortion can give a site a gradient or an asymmetry that the structure's symmetry forbids. Where it makes a site's atoms differ, the largest is given. An NQR line leaves out the hyperfine field of that order, which would split it.", "The remaining notes are on the crystal's structure and ground state.", "A partly filled 5f shell has several states in r²SCAN, and a calculation can end in one that is up to 0.1 eV per atom above the lowest, with another gap and another ranking of the magnetic orders.", "The ground state's moments on uranium are the spins alone, without the orbital moments that spin–orbit coupling brings. The real moments on uranium, and their order, may be quite different, or they may vanish.", "r²SCAN puts the filled 5f levels of uranium too high and the empty ones too low, which can close a gap, and then makes its magnetic order unreliable.", "r²SCAN can give a metal moments that are too large, or that the real one lacks, and can choose the wrong order."], "caution": "Some of these results are doubtful; see the notes after them.", "structure": {"cell": {"a": 17.262, "b": 4.143, "c": 8.139, "beta": 102.01}, "sites": [["Na", "2a", 0, 0, 0], ["Li", "2c", 0, 0, 0.5], ["Li", "4i", 0.3397, 0, 0.1619], ["U", "4i", 0.341, 0, 0.6788], ["Se", "4i", 0.1699, 0, 0.5758], ["Se", "4i", 0.1744, 0, 0.0917], ["Se", "4i", 0.5001, 0, 0.7351]], "relaxed_in": "r²SCAN", "starting_structure": "a calculated one from the Alexandria database"}, "values": {"sites": {"Na": {"Vzz_1e21_V_per_m2": 0.2, "asymmetry": 0.85, "Vzz_axis": "at 34° to its shortest bond (to Se)", "isotope": "23Na", "quadrupole_coupling_size_MHz": 0.494, "highest_NQR_line_MHz": 0.275}, "Li1": {"Vzz_1e21_V_per_m2": 0.09, "asymmetry": 0.18, "isotope": "7Li", "quadrupole_coupling_size_MHz": 0.087, "highest_NQR_line_MHz": 0.044}, "Li2": {"Vzz_1e21_V_per_m2": -0.09, "asymmetry": 0.05, "isotope": "7Li", "quadrupole_coupling_size_MHz": 0.088, "highest_NQR_line_MHz": 0.044}, "U": {"Vzz_1e21_V_per_m2": null}, "Se1": {"Vzz_1e21_V_per_m2": 1.42, "asymmetry": 0.65}, "Se2": {"Vzz_1e21_V_per_m2": 0.38, "asymmetry": 0.57}, "Se3": {"Vzz_1e21_V_per_m2": -2.68, "asymmetry": 0.12}}}, "ground_state": {"method": "r²SCAN", "program": "dft", "energy_above_hull_meV_per_atom": 42, "magnetic_order": "ferromagnetic", "kind_of_order_is_decided_in_this_method": false}, "notes_on_the_results": {"notes": ["In 10²¹ V/m², Vzz comes out as +4.29 (asymmetry 0.12) at U. That isn't given as a value, since the f shell may be partly filled, and this calculation can't be relied on for which of its orbitals are filled.", "At Li1, Li2, Se1, Se2 and Se3, a coarser mesh of k-points may change the gradient by up to a quarter, or by 0.04 × 10²¹ V/m² where it is small.", "Where the asymmetry is near 1, Vzz's sign and axis say little.", "The remaining notes are on the crystal's structure and ground state.", "The magnetic order is undecided, since the lowest states are too close to rank with confidence.", "Spin–orbit coupling takes the ground state's density of states at the Fermi level from 0.34 to 0.43 per eV per atom."]}, "run_times": {"this_property": ["r²SCAN single point with electric field gradients, 2 runs (12 atoms, spin-polarised): 2.2 min (288 k-points) and 5.8 min (756 k-points) on 16 vCPUs (Intel Xeon)."]}}